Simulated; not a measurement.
{"formula": "ScMn2Ge2", "space_group": "I4/mmm", "property": "relaxed structure and formation energy", "method": {"name": "r²SCAN", "program": "dft", "known_error": "On magnetic metals in our tests, it missed measured formation enthalpies by 0.08 eV per atom and volumes by 2% on average. Its competing phases and elements may have used any of our builds. Put on one zero, their energies agreed within 0.13 meV per atom in nine of ten, but about one magnetic run in fifty ended in another state."}, "notes": ["A learned potential took the relaxation's first steps, and DFT finished it. No distortion of lower symmetry was looked for, except any that an order of spins or orbitals brings, so the crystal may be unstable against one.", "The hull is built from a list of measured and predicted phases of these elements, in the same method. Most of those were relaxed by a learned potential and then loosely by DFT, which in a few left the potential's cell as it was.", "In our tests the cohesive energies of 22 transition metals missed by 0.4 eV per atom on average, and a compound carries its elements' errors in proportion.", "The states at the Fermi level are averaged over about 0.1 eV.", "The formation energy is relative to hcp Sc (ferromagnetic in r²SCAN, unlike the real metal; the moments lower that metal by about 40 meV per Sc atom), antiferromagnetic δ-Mn (lower in r²SCAN than its usual form) and diamond Ge.", "Our list of phases has no other structure of this formula, so none was compared.", "r²SCAN can give a metal moments that are too large, or that the real one lacks, and can choose the wrong order.", "r²SCAN's large moments on Mn made several metals' volumes over 5% too large in our tests."], "caution": "Some of these results are doubtful; see the notes after them.", "values": {"formation_energy_eV_per_atom": -0.446, "energy_above_hull_meV_per_atom": 40, "cohesive_energy_eV_per_atom": 4.09, "band_gap_eV": 0.0, "states_at_fermi_level_per_eV_per_atom": 0.68, "unenhanced_sommerfeld_coefficient_mJ_per_K2_per_mol_of_atoms": 1.59, "density_g_per_cm3": 6.0, "volume_Å3_per_atom": 16.6, "magnetic_order": "antiferromagnetic", "kind_of_order_is_decided_in_this_method": true, "net_moment_μB_per_formula_unit": 0.0, "dimensions_of_bonding": 3, "is_polar": false, "nearest_neighbours_Å": {"Ge–Ge": 2.41, "Mn–Ge": 2.48, "Sc–Ge": 3.01}, "neighbours": {"Sc": "8 Ge at 3.01 Å and 8 Mn at 3.36 Å", "Mn": "4 Ge at 2.48 Å, 4 Mn at 2.76 Å and 4 Sc at 3.36 Å [distorted cuboctahedron]", "Ge": "1 Ge at 2.41 Å, 4 Mn at 2.48 Å and 4 Sc at 3.01 Å"}, "shortest_distances_of_other_pairs_Å": {"Sc–Sc": 3.9}, "lowest_mixture_of_other_formulas": [{"formula": "ScMnGe", "space_group": "Pnma", "share_of_atoms": 0.36, "formation_energy_eV_per_atom": -0.687, "structure_is_by_analogy": true}, {"formula": "Mn5Ge3", "space_group": "P6_3/mcm", "share_of_atoms": 0.32, "formation_energy_eV_per_atom": -0.193, "structure_is_from": "the Materials Project"}, {"formula": "ScMnGe2", "space_group": "Pbam", "share_of_atoms": 0.32, "formation_energy_eV_per_atom": -0.553, "structure_is_from": "the Materials Project"}], "energy_above_that_mixture_meV_per_atom": 40}, "structure": {"cell": {"a": 3.897, "c": 10.931}, "sites": [["Sc", "2a", 0, 0, 0], ["Mn", "4d", 0, 0.5, 0.25], ["Ge", "4e", 0, 0, 0.3897]], "relaxed_in": "r²SCAN", "before_relaxation": {"source": "a calculated one from the Alexandria database", "space_group": "I4/mmm", "cell": {"a": 3.822, "c": 10.803}, "sites": [["Sc", "2a", 0, 0, 0], ["Mn", "4d", 0, 0.5, 0.25], ["Ge", "4e", 0, 0, 0.3858]]}}, "notes_on_the_results": {"notes": ["The relaxed crystal is itself among the listed phases, one built by analogy with a form of LuMn₂Ge₂.", "In its magnetic order, a distortion strains the crystal by up to 0.9% and shifts atoms by up to 0.03 Å, which is averaged out in the structure that is given."]}, "run_times": {"relaxation_and_ground_state": ["The learned potential PET-OMat, first guess at the structure, which DFT may not use (5 atoms): 9 s on 4 vCPUs (AMD EPYC).", "r²SCAN single point, 25 runs: from 7 s (5 atoms, 147 k-points, spin-polarised) to 29 s (10 atoms, 256 k-points, spin-polarised, light settings) on 4 vCPUs (AMD EPYC), summing to 7.0 min.", "r²SCAN single point, 9 runs (spin-polarised): from 7 s (10 atoms, 288 k-points, light settings) to 20 s (10 atoms, 600 k-points) on 16 vCPUs (AMD EPYC), summing to 1.8 min.", "r²SCAN relaxation, 5 runs (5 atoms, 512 k-points, spin-polarised): from 22 s (6 steps) to 32 s (7 steps) on 4 vCPUs (AMD EPYC), summing to 2.2 min.", "r²SCAN relaxation, 4 runs (spin-polarised): from 12 s (10 atoms, 256 k-points, 5 steps) to 16 s (10 atoms, 240 k-points, 6 steps) on 16 vCPUs (AMD EPYC), summing to 53 s.", "r²SCAN single point with band energies (10 atoms, 600 k-points, bands at 424 k-points, spin-polarised): 30 s on 16 vCPUs (AMD EPYC).", "Together these used 89 vCPU-minutes."]}}